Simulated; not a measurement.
{"formula": "C6H8CdN10O4", "space_group": "C2/c", "property": "relaxed structure and formation energy", "method": {"name": "r²SCAN+rVV10", "program": "dft", "known_error": "On molecular and organic crystals with hydrogen in our tests, none with a Hubbard U, it put 14 formation energies 0.1 eV per atom below their measured enthalpies, and made volumes 5% too small, on average. Its competing phases and elements may have used any of our builds. Put on one zero, their energies agreed within 0.13 meV per atom in nine of ten, but about one magnetic run in fifty ended in another state."}, "notes": ["The hull is built from a list of measured and predicted phases of these elements, in the same method. Most of those were relaxed by a learned potential and then loosely by DFT, which in a few left the potential's cell as it was.", "The formation energy leaves out zero-point energy, which matters with so much hydrogen, and in our tests those of compounds rich in N–H bonds lay 0.06 to 0.19 eV per atom below their measured enthalpies.", "An organic compound can lie far above the hull and still keep, since its bonds change only over high barriers.", "The groups are judged by their atoms' distances, and leave out bonds to metals.", "A label such as C1 counts that element's sites, in the structure's order.", "The formation energy is relative to hcp Cd, graphite, O₂ molecules, N₂ molecules and H₂ molecules.", "Our list of phases has no other structure of this formula, so none was compared.", "The gap in r²SCAN+rVV10 is typically 20 to 30% too narrow, by our tests."], "structure": {"cell": {"a": 13.602, "b": 10.466, "c": 8.643, "beta": 106.54}, "sites": [["Cd", "4e", 0, 0.2, 0.25], ["C", "8f", 0.0915, 0.3569, 0.0759], ["C", "8f", 0.1335, 0.4167, 0.9479], ["C", "8f", 0.2283, 0.0688, 0.4085], ["O", "8f", 0.0006, 0.3145, 0.0257], ["O", "8f", 0.1446, 0.3499, 0.2196], ["N", "8f", 0.1002, 0.0487, 0.9246], ["N", "8f", 0.1257, 0.0639, 0.3678], ["N", "8f", 0.1804, 0.1112, 0.9969], ["N", "8f", 0.2137, 0.34, 0.6267], ["N", "8f", 0.2373, 0.4608, 0.0093], ["H", "8f", 0.085, 0.4963, 0.89], ["H", "8f", 0.1314, 0.3448, 0.856], ["H", "8f", 0.1367, 0.3381, 0.5746], ["H", "8f", 0.2501, 0.2612, 0.6845]], "relaxed_in": "r²SCAN+rVV10", "before_relaxation": {"source": "a measured one from the Crystallography Open Database", "space_group": "C2/c", "cell": {"a": 13.52, "b": 10.625, "c": 8.877, "beta": 105.81}, "sites": [["Cd", "4e", 0, 0.2021, 0.25], ["C", "8f", 0.0939, 0.357, 0.0813], ["C", "8f", 0.1357, 0.4175, 0.9572], ["C", "8f", 0.228, 0.0706, 0.4038], ["O", "8f", 0.0031, 0.3142, 0.0338], ["O", "8f", 0.1469, 0.35, 0.2198], ["N", "8f", 0.0975, 0.0439, 0.9179], ["N", "8f", 0.125, 0.0678, 0.363], ["N", "8f", 0.1772, 0.1062, 0.9885], ["N", "8f", 0.2122, 0.3398, 0.6289], ["N", "8f", 0.2394, 0.4643, 0.0174], ["H", "8f", 0.0902, 0.4881, 0.9091], ["H", "8f", 0.1344, 0.3549, 0.874], ["H", "8f", 0.1449, 0.3478, 0.598], ["H", "8f", 0.24, 0.2725, 0.6815]]}}, "values": {"formation_energy_eV_per_atom": -0.292, "energy_above_hull_meV_per_atom": 219, "cohesive_energy_eV_per_atom": 4.62, "band_gap_eV": 4.6, "gap_is_direct": false, "least_direct_gap_eV": 4.62, "density_g_per_cm3": 2.23, "volume_Å3_per_atom": 10.17, "magnetic_order": "none", "covalent_groups_of_non_metals_per_formula_unit": {"C3H4N5O2": 2}, "dimensions_of_bonding": 2, "is_polar": false, "nearest_neighbours_Å": {"N–H": 1.02, "C–H": 1.09, "C–O": 1.25, "N–N": 1.27, "C–N": 1.33, "Cd–N": 2.24}, "neighbours": {"Cd": "2 N at 2.24 Å and 4 O (2 at 2.28 and 2 at 2.59 Å)", "C1": "2 O at 1.25 and 1.27 Å (123° apart) and 1 C at 1.52 Å", "C2": "2 H at 1.09 Å (108° apart), 1 N at 1.44 Å and 1 C at 1.52 Å (N–C–C 113°)", "C3": "3 N (1 at 1.33, 1 at 1.34 and 1 at 1.35 Å)", "O1": "1 C at 1.27 Å and 1 Cd at 2.28 Å (C–O–Cd 98°)", "O2": "1 C at 1.25 Å and 1 Cd at 2.59 Å (C–O–Cd 84°)", "N1 and N3": "2 N at 1.27 to 1.36 Å (107 to 111° apart)", "N2": "1 C at 1.34 Å, 1 N at 1.36 Å (C–N–N 107°) and 1 Cd at 2.24 Å", "N4": "2 H at 1.02 Å (120° apart) and 1 C at 1.33 Å", "N5": "2 C at 1.35 and 1.44 Å and 1 N at 1.36 Å", "H1 and H2": "1 C at 1.09 Å", "H3 and H4": "1 N at 1.02 Å, facing 1 O at 1.84 to 1.85 Å (N–H···O 160 to 173°)"}, "shortest_distances_of_other_pairs_Å": {"Cd–C": 2.75}, "lowest_mixture_of_other_formulas": [{"formula": "C3H6N6", "space_group": "P2_1/c", "share_of_atoms": 0.431, "formation_energy_eV_per_atom": -0.23}, {"formula": "NH4CH2O2N", "space_group": "Ibam", "share_of_atoms": 0.19, "formation_energy_eV_per_atom": -0.731, "structure_is_from": "the Materials Project"}, {"formula": "CdCO3", "space_group": "R-3c", "share_of_atoms": 0.172, "formation_energy_eV_per_atom": -1.547, "structure_is_from": "the Materials Project"}, {"formula": "N2", "space_group": "P4_2/mnm", "share_of_atoms": 0.138, "formation_energy_eV_per_atom": -0.047, "structure_is_from": "the Materials Project"}, {"formula": "C", "share_of_atoms": 0.069}], "energy_above_that_mixture_meV_per_atom": 219}, "measured": ["Measured at 193 K: a = 13.520 Å, b = 10.625 Å, c = 8.877 Å and β = 105.81° (Li et al., Acta Crystallographica C, 2008; COD 2016390). The relaxed volume is 3.9% smaller. In the measured cell, the relaxed fractional coordinates put every atom but H within 0.10 Å of its measured place, and every H within 0.24 Å. A measured place of H is often rough, above all where it was found with X-rays, which hardly see H and put it too near the atom that it is bonded to.", "Measured: volume 10.58 Å³/atom (193 K, diffraction)."], "notes_on_the_results": {"notes": ["DFT reaches this structure both by itself and after a learned potential has taken the relaxation's first steps. No distortion of lower symmetry was looked for, except any that an order of spins or orbitals brings, so the crystal may be unstable against one.", "The strongest bonds, judged by their lengths, form layers, and the shortest contact between those is O–H at 1.84 Å. Between atoms other than H it is O–N at 2.85 Å.", "The relaxed crystal is itself among the listed phases, and the Materials Project or the COD lists a sample in its space group.", "No moments survive from a start with parallel spins.", "The band gap is indirect, from the zone-boundary point k = (0.5, 0.5, 0) to a point near k = (0, 0.5, 0). At their nearest, the two edges' k-points lie 0.24 Å⁻¹ apart. The least direct gap lies at a point near k = (0.28, 0.54, −0.15). Here k is in the reciprocal axes of the conventional cell."]}, "run_times": {"relaxation_and_ground_state": ["The learned potential PET-MAD, first guess at the structure, which DFT may not use (58 atoms): 46 s on 4 vCPUs (AMD EPYC).", "r²SCAN+rVV10 single point, 2 runs (58 atoms, 18 k-points, spin-polarised): 13 to 17 s each on 16 vCPUs (AMD EPYC).", "r²SCAN+rVV10 relaxation, 4 runs (58 atoms): from 18 s (12 k-points, 7 steps) to 42 s (18 k-points, 15 steps) on 16 vCPUs (AMD EPYC), summing to 1.7 min.", "r²SCAN+rVV10 single point with band energies, 3 runs (58 atoms, 18 k-points): from 14 s (bands at 17 k-points) to 29 s (bands at 70 k-points) on 16 vCPUs (AMD EPYC), summing to 69 s.", "Together these used 57 vCPU-minutes."]}}